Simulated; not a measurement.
{"step": "Ru(EtCp)2* → Ru(EtCp)* + (EtCp)*", "covered_by": "(EtCp)*, 1 in the cell, or 0.6 a nm²", "abbreviations": {"EtCp": "ethylcyclopentadienyl, C7H9"}, "face": "Ru(0001)", "about": "Part of a network of reactions for the thermal atomic layer deposition of Ru on itself. The slab was cut from the crystal at rev-vdW-DF2's lattice (a = 2.711, c = 4.276 Å), and is 6.4 Å thick, with its lowest 50% of atoms held. In rev-vdW-DF2's tests of this slab with Cl, CO and an adatom, a finer k-mesh than the energies' moved an energy of adsorption by up to 0.01 eV (0.5%), a wider cell (where the site was the same) by 0.01 eV (0.6%), and more held layers by 0.07 eV (3.3%), where the percentages are of those energies' mean size.", "method": "Plane-wave PAW DFT in our DFT code. rev-vdW-DF2 made the structures and vibrations, from starts that learned potentials proposed, and r²SCAN+rVV10, optB88-vdW and RPBE are single points on those structures. optB88-vdW is close kin to rev-vdW-DF2, so their agreement shows little. RPBE has no dispersion, so it binds large fragments too weakly, to the slab and to each other. A star marks what is adsorbed. Energies are electronic, with no zero-point energy unless they say so. PET-MAD ran with D3 dispersion. The slab is Ru100, with its lowest 50 atoms held, in a cell of 1.59 nm² by 27.5 Å, with a dipole correction. Its k-mesh is 2×2 shifted for structures and 3×3 shifted for energies, which are extrapolated from a Gaussian smearing of 0.2 eV. Each energy had a search for lower electronic states. rev-vdW-DF2's also tested for a magnet, and the other methods have spin only where it found one. In a bond or a structure the slab's atoms are marked (s) and the layer's (l), and z is from the slab's highest atom under the layer alone. Atoms count as bonded within 1.22 times the sum of their covalent radii plus 0.1 Å, and hollows of different stacking aren't told apart. Wavenumbers are with the slab held still, so by the reduced mass the stretch of a bond to one of its atoms is too low, by up to about half where that atom is much the lighter. The layer is held still too, so the stretch of a heavy atom's bond to one of its light atoms can be several times too low. The layer's copies are spectators, and whatever the equation names is added to them. Every structure has that same count, which stay whole on the slab but are arranged anew, and its energy is taken against the layer alone, as its own search arranged it, which needn't be the lowest way. What is added can squeeze the spectators into the rest of a small cell, which can cost more than on a wide face at this coverage. Only a metal atom that is added, bare or in a complex, may bond to spectators, and not if one of its ligands is their like. Any other bond to one counts as another species, and so as another step. Whether such a layer would form, or last at a process's temperature, isn't tested here. Each reactant and product is at its lowest found, in a cell of its own with the whole layer. But Ru(EtCp)2* was sought by landing the free molecule, so a lower form may lie behind a barrier. A path may pass through such a form, and the values still count from the given one.", "the_layer_alone_in_rev-vdW-DF2": {"copies_by_their_bonds": {"C to 1 Ru (×5); H to 1 Ru": 1}}, "search": "The learned potential PET-MAD began 64 scans, tried tops in 64 further arrangements of the spectators, and refined the lowest. DFT tried 2 of its lowest paths, and a lower one may exist. Moves between sites, of the spectators too, are taken to be faster than the step.", "known_errors": ["Against 15 barriers of small molecules on Ru, Rh, Ir and NiAl, derived from measurements (three are those of functionals that match molecular beams, one of them RPBE), the mean absolute error was 0.41 eV (46% of the mean size) in rev-vdW-DF2, 0.50 (55%) in r²SCAN+rVV10, 0.35 (39%) in optB88-vdW and 0.16 (18%) in RPBE. On average rev-vdW-DF2 put the 7 from the gas 0.56 eV (77%) too low, the 5 splittings on the surface 0.29 eV (31%) too low and the 3 recombinations 0.28 eV (22%) too high. In rev-vdW-DF2, 29 differences between them of over 0.2 eV (0.87 on average) were 58% off, and 86% had the right sign. So rev-vdW-DF2 missed our pass mark (0.2 eV and 25%, with differences under 50% off and 85% right in sign). RPBE met it. Trends between faces are barely tested. No measured case had a halogen, a precursor or a large ligand, or was on Mo or a silicide.", "In all 26 whole reactions that were checked against tabulated enthalpies (of metal halides, carbonyls and RuO₄), all four methods put the way from the gaseous precursor to the film too far uphill, by a mean 1.6 to 1.9 eV a molecule (47% to 57% of the mean size). Their spread doesn't show this error, and how it's shared among the steps is unknown.", "That check is of clean faces. Among spectators only two values were checked, water's binding among O on Ru and CO's barrier to burning among O on Rh (with 0.44 of a layer, against the measured 0.5), and the mean absolute error was 0.18 eV (20% of the mean size) in rev-vdW-DF2, 0.33 (37%) in r²SCAN+rVV10, 0.18 (21%) in optB88-vdW and 0.27 (30%) in RPBE. These are too few for a pass.", "A lower arrangement may exist. A fragment that is no step's reactant has seldom had such a start.", "Of 161 random states and tops on covered faces, a search twice as long from another seed found one lower by over 0.1 eV for 29 (18%), by 1.12 eV at most, and only a higher one for 25. It found one for 1 of the 2 that had none.", "In 14 random cases with no spin in the narrower cells, VASP's r²SCAN+rVV10 gave the saddles' heights over their two ends within 0.008 eV of this program's on average (1.0% of their mean size), and 0.04 eV at worst."], "outcome": "The top is a saddle that was converged on DFT's forces, with a negative curvature along its mode. DFT relaxations from its two sides gave the structures before and after it. Those could stop at 0.05 eV/Å, so either may be a shelf and no true minimum. It's the highest point of a path of several stages, not all of which DFT followed. The reactants are still whole on both sides of this saddle, so it only changes how they're bound. A further search went on from there towards the products, and its top lies 2.44 eV lower in rev-vdW-DF2.", "top_above_the_reactants_eV": {"covered": {"rev-vdW-DF2": 1.37, "r²SCAN+rVV10": 1.37, "optB88-vdW": 1.41, "RPBE": 1.86, "range": "0.49 eV, 33% of their mean size (0.04 eV without RPBE)"}, "clean": {"rev-vdW-DF2": 1.25, "r²SCAN+rVV10": 1.25, "optB88-vdW": 1.31, "RPBE": 1.61}}, "top_above_the_free_molecule_eV": {"covered": {"rev-vdW-DF2": 0.09, "r²SCAN+rVV10": -0.22, "optB88-vdW": 0.05, "RPBE": 2.59, "range": "2.81 eV, 381% of their mean size (0.31 eV without RPBE)", "signs": "differ"}, "clean": {"rev-vdW-DF2": -0.2, "r²SCAN+rVV10": -0.58, "optB88-vdW": -0.15, "RPBE": 2.18}}, "rise_of_the_top_from_the_clean_face_eV": {"rev-vdW-DF2": 0.29, "r²SCAN+rVV10": 0.37, "optB88-vdW": 0.2, "RPBE": 0.41, "range": "0.21 eV, 66% of their mean size (0.17 eV without RPBE)", "signs": "agree"}, "rates": {"about": "By transition-state theory, at kT/h over the highest in free energy of the top and the two sides, with no tunnelling, diffusion or count of equivalent paths. Where two fragments meet, a constant is per site, and is to be multiplied by both coverages. The adsorbate's atoms vibrate harmonically on a rigid slab, with imaginary modes and those under 50 cm⁻¹ raised to that, which understates the entropy of what is loosely bound. They leave out the layer's own vibrations and the entropy of its arrangements. The products apart have no energy here, so no rise to them is counted.", "°C": [200, 300, 400], "forward": {"rev-vdW-DF2_zero_point_change_to_the_top_eV": -0.13, "rev-vdW-DF2_prefactor_over_the_top_at_300_°C_per_s": "4.8e+12", "log10_rate_constant_per_s": {"rev-vdW-DF2": [-0.7, 1.7, 3.4], "r²SCAN+rVV10": [-0.6, 1.8, 3.4], "optB88-vdW": [-1.0, 1.4, 3.1], "RPBE": [-5.9, -2.6, -0.3], "range": [5.3, 4.4, 3.7], "range_without_RPBE": [0.4, 0.4, 0.3]}}, "from_the_gas": {"about": "Of an ideal gas that is trapped at every collision, and then either leaves or takes this step, on 15 sites a nm². It assumes a free way to where the path begins, which may be a ready hole in the layer, so the real chance may be orders of magnitude lower.", "collisions_per_site_and_s_at_10_Pa": [4800.0, 4300.0, 4000.0], "log10_chance_per_collision_if_the_way_in_is_free": {"rev-vdW-DF2": [-4.5, -4.5, -4.4], "r²SCAN+rVV10": [-1.2, -1.8, -2.1], "optB88-vdW": [-4.1, -4.1, -4.1], "RPBE": [-31.1, -26.4, -23.1], "range": [29.9, 24.6, 21.0], "range_without_RPBE": [3.3, 2.7, 2.3]}}}, "in_rev-vdW-DF2": {"apart": {"Ru(EtCp)2*": "C to 1 Ru (×3); H to 1 Ru"}, "along_the_path": {"before": {"eV_against_the_top_on_the_structures_mesh": -1.34, "parting_Ru1–C28_Å": 2.19, "bonded": "C to 1 Ru (×2); C to 2 Ru; H to 1 Ru"}, "top": {"eV_against_the_top_on_the_structures_mesh": 0.0, "parting_Ru1–C28_Å": 2.29, "bonded": "C to 1 Ru (×4); C to 2 Ru"}, "after": {"eV_against_the_top_on_the_structures_mesh": -2.55, "parting_Ru1–C28_Å": 2.36, "bonded": "Ru to 3 Ru; C to 1 Ru (×5)"}}, "at_the_top": {"bonds_to_the_slab_Å": {"C25–Ru(s)": [2.51], "C26–Ru(s)": [2.28], "C28–Ru(s)": [2.11], "C30–Ru(s)": [2.48, 2.49], "C32–Ru(s)": [2.15]}, "own_bonds_Å": {"C2–C6": 1.53, "Ru1–C9": 2.15, "C6–C9": 1.5, "Ru1–C10": 2.15, "C9–C10": 1.43, "Ru1–C12": 2.14, "C10–C12": 1.45, "Ru1–C14": 2.14, "C12–C14": 1.43, "Ru1–C16": 2.11, "C9–C16": 1.45, "C14–C16": 1.44, "C18–C22": 1.52, "C22–C25": 1.5, "C25–C26": 1.43, "Ru1–C28": 2.29, "C26–C28": 1.49, "Ru1–H29": 1.96, "C28–H29": 1.14, "Ru1–C30": 2.31, "C28–C30": 1.49, "C30–H31": 1.14, "C25–C32": 1.47, "C30–C32": 1.47}, "bader_charge_e": -0.22, "bader_charges_e": {"Ru1": 0.53, "C2": 0.03, "C6": 0.06, "C9": -0.06, "C10": -0.11, "C12": -0.09, "C14": -0.08, "C16": -0.1, "C18": 0.02, "C22": 0.05, "C25": -0.08, "C26": -0.12, "C28": -0.26, "C30": -0.29, "C32": -0.13}, "work_function_eV": {"the_layer_alone": 4.48, "with_it": 3.56}, "wavenumbers_cm-1": "77i 27 44 50 56 57 68 90 101 124 132 152 156 208 214 227 260 284 330 369 380 397 420 441 463 532 554 559 588 597 617 632 661 709 724 763 765 776 792 811 817 843 866 870 881 888 925 964 965 994 1004 1027 1034 1038 1041 1042 1059 1121 1161 1180 1207 1210 1220 1241 1249 1261 1293 1315 1340 1354 1354 1365 1368 1381 1409 1410 1418 1429 1436 1443 1451 2544 2551 2641 2855 2864 2892 2901 2940 2967 3000 3010 3015 3060 3084 3097 3124 3135 3142", "to_the_nearest_spectators_Å": ["H24–H(l) 2.08"], "structure_Å": "Ru1 0.00 0.00 3.71; C2 -3.77 -0.27 4.02; H3 -3.20 -1.07 3.53; H4 -4.77 -0.24 3.57; H5 -3.89 -0.53 5.08; C6 -3.07 1.08 3.85; H7 -3.03 1.35 2.78; H8 -3.66 1.88 4.34; C9 -1.68 1.15 4.40; C10 -1.13 0.40 5.49; H11 -1.64 -0.36 6.07; C12 0.25 0.81 5.68; H13 0.93 0.41 6.43; C14 0.55 1.82 4.71; H15 1.50 2.32 4.58; C16 -0.63 2.01 3.90; H17 -0.72 2.69 3.05; C18 2.94 -4.80 3.30; H19 3.09 -5.81 3.70; H20 3.65 -4.66 2.46; H21 3.22 -4.07 4.08; C22 1.51 -4.60 2.85; H23 0.81 -4.76 3.69; H24 1.25 -5.43 2.13; C25 1.18 -3.26 2.24; C26 2.03 -2.12 2.18; H27 3.01 -2.08 2.66; C28 1.18 -0.91 1.98; H29 1.47 0.10 2.42; C30 -0.23 -1.39 1.89; H31 -1.14 -0.74 2.12; C32 -0.22 -2.85 2.07; H33 -1.03 -3.38 2.57; Ru(s) 2.33 -2.86 0.05; Ru(s) 1.01 -0.50 -0.08; Ru(s) -0.41 -2.91 -0.06; H(l) 0.15 -7.13 2.63"}}, "notes": ["On the clean face, the saddle's mode hardly changes the reacting Ru–C distance, so it's mainly another motion, such as a turn, a slide or an approach to the slab.", "In RPBE the reactant lies above the free molecule at this structure, so barriers and rates from that state mean little there."], "doubts": ["The barrier to getting through the layer from the gas has no estimate here, and may be what limits this step."], "run_times": ["a search for a fragment's layers with the learned potential PET-MAD (244 atoms): 4,527 s on 16 vCPUs (AMD EPYC).", "anneals by molecular dynamics, and relaxations with a learned potential, and not DFT (116 atoms): 98 s on one shared H100.", "relaxations with a learned potential, and not DFT (116 atoms): 2 s on one shared H100.", "rev-vdW-DF2 relaxation of a slab in our DFT code, 5 runs (116 atoms): 309 to 689 s each on 16 vCPUs (AMD EPYC).", "rev-vdW-DF2 single point on a slab in our DFT code, with a search for lower electronic states, 3 runs (116 to 149 atoms): 76 to 1,109 s each on 16 vCPUs (AMD EPYC).", "a search for a fragment's poses with the learned potential PET-MAD (133 atoms): 593 s on 16 vCPUs (AMD EPYC).", "a search for a step's saddles with the learned potential PET-MAD, 3 runs (133 to 149 atoms): 4,750 to 7,138 s each on 16 vCPUs (AMD EPYC, Intel Xeon).", "a search for a fragment's poses among spectators with the learned potential PET-MAD (149 atoms): 814 s on 16 vCPUs (AMD EPYC).", "rev-vdW-DF2 search for a saddle and its ends in our DFT code, with the learned potential PET-MAD choosing the steps, 2 runs (149 atoms): 2,804 to 11,777 s each on 16 vCPUs (AMD EPYC, Intel Xeon).", "r²SCAN+rVV10 single point on a slab in our DFT code, with a search for lower electronic states, 2 runs (116 to 149 atoms): 401 to 404 s each on 16 vCPUs (AMD EPYC).", "optB88-vdW single point on a slab in our DFT code, with a search for lower electronic states, 2 runs (116 to 149 atoms): 115 to 146 s each on 16 vCPUs (AMD EPYC).", "RPBE single point on a slab in our DFT code, with a search for lower electronic states, 2 runs (116 to 149 atoms): 81 to 212 s each on 16 vCPUs (AMD EPYC, Intel Xeon).", "rev-vdW-DF2 force constants of an adsorbate by finite differences in our DFT code, 6 runs (149 atoms): 1,383 to 4,047 s each on 16 vCPUs (AMD EPYC, Intel Xeon)."]}